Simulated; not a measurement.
{"formula": "C", "crystal": "diamond", "space_group": "Fd-3m", "property": "how much a point defect lowers the lattice thermal conductivity", "of": {"defect": "Er on C's site", "site": "8a (0.125, 0.125, 0.125)", "charge": 0, "unpaired_electrons": 1, "guest's_distance_from_that_site_in_r²SCAN_Å": 0.27, "masses_amu": {"Er": 167.3, "C": 12.0}, "1e20_per_cm3_as_percent_of_the_atoms": 0.056}, "series": ["Defects on C's site in diamond, at a charge of 0, as scatterers of heat", "Er on C's site in diamond, at each charge, as a scatterer of heat", "Er on C's site in different crystals, at a charge of 0, as a scatterer of heat"], "method": {"programs": "VASP 6.6.1 for the forces, phono3py 4.13 for three-phonon scattering and the Boltzmann equation, FourPhonon 1.3 for four-phonon scattering, and our own scripts for the sum over the three lowest branches, isotope scattering (by Tamura's formula), relaxations, force constants and T-matrix", "steps": ["The defect's spin and starting structure were taken from a separate search of ours in VASP, among several structures. By that search's energies in r²SCAN, set against HSE06's band edges, this is its stable charge for Fermi levels from 1.18 to 2.48 eV above the valence-band top, in a gap of 5.3 eV.", "It was relaxed in r²SCAN in supercells of 64 and 216 sites, and from r²SCAN's structure in HSE06 and in PBEsol in 64, each at that method's own lattice constants, with its spin held. Since one k-point can distort a defect in the small supercell, r²SCAN relaxed it there with 4 symmetric ones, and the force that one alone then leaves was taken out of the other two methods' relaxations. Its distances and stretching constants are given for the large supercell in r²SCAN, and for the small one in the other two.", "In each of those, force constants were calculated for the guest and its first neighbours, and for any far-moved or spin-bearing atoms and their neighbours, by moves of ±0.02 Å, with symmetry used for equivalent atoms. In r²SCAN's small supercell that was done for the nearest 17 atoms, out to about the second neighbours, and every method takes the outer ones' part from there. HSE06 and PBEsol take the change from the small supercell to the large one from r²SCAN. Further out, to about 7 Å, the change in the force constants comes from the defect's strain and the pure crystal's third-order constants.", "Each phonon's rate of scattering is the T-matrix's, which holds to all orders for one defect in an endless crystal (after Mingo and others, 2010). It's averaged over the defect's orientations, multiplied by the concentration, and added to the phonon's other rates. A rate that is given for a frequency is a weighted mean over the phonons within about 12% of it, each scaled to it as the fourth power (or within about 20% and as the square, for the pure crystal's). So near a sharp resonance it can be far from the rate at that very frequency. Mass and bonds interfere, so their separate parts don't add up to the whole. A resonance here is a frequency at which one scattering channel's phase shift rises through an odd multiple of π/2, where that channel scatters as strongly as it can. It may be sharp or very broad, and is counted only if the shift goes on by at least 0.1π before it falls back. The shifts are found with the crystal's spectrum smoothed over about 0.2% of its highest frequency, so a resonance that needs a sharper feature of that spectrum, such as a flat band's edge, isn't counted. In 200 tests on coarser grids of frequencies and wavevectors, 96% gave the same result within 3%. In the others the lowest resonance moved by up to 60%, or was found on only one grid.", "The pure crystal was relaxed in each method, at 0 K and with no thermal expansion. HSE06's was relaxed in r²SCAN with the hybrid's change in the forces and stress added, as found in a supercell of 64 atoms.", "Its harmonic force constants come from moving each atom by ±0.02 Å, in r²SCAN in a supercell of 216 atoms. HSE06's and PBEsol's are those, plus the method's own difference from r²SCAN in 64 atoms. Each supercell has one k-point, away from Γ, and a cutoff of 420 eV.", "Its third- and fourth-order constants were fitted to the forces in small, randomly shaken supercells, in r²SCAN and in PBEsol. HSE06 has no fit of its own. It takes r²SCAN's, with the third order multiplied by 1.06, the ratio of the two methods' cubic forces in one shaken supercell.", "The conductivity is the lattice's alone, with three-phonon, four-phonon and natural isotope scattering, and is a mean over directions unless one is named. Relaxation times were summed over a mesh of 29,791 wavevectors, except in the three lowest branches, which our own script summed over 6,000 distinct ones that crowd towards Γ. There the three- and four-phonon rates are interpolated, with the three-phonon ones near Γ calculated on meshes two and four times as fine. For longer waves than were calculated, both are taken to fall as the square of the frequency. What the full solution of the Boltzmann equation adds to the relaxation times' result was taken from a mesh of 9,261 wavevectors, and the tunnelling between branches was added."], "known_error": "This method missed our pass mark against measurements at 300 K. For 11 impurities that give few free carriers, r²SCAN's added thermal resistivity is typically off by a factor of 1.6, either way, where the mark was 1.5. The worst three are off by 2.5 to 3, and the conductivity itself typically by 22%. Of 21 pairs of their samples that differ clearly, 15 are in the right order. A twelfth impurity gave no result. The change in the force constants is cut off beyond the nearest atoms, in every method alike. Against r²SCAN's own forces for a frozen sound wave, on ten dopants, that put the bonds' part of the scattering off by about 10% in the middle of the acoustic band, and by a typical factor of 1.5 (2.7 at worst) at the lowest frequencies tested, either way. Against published calculations of 12 defects, r²SCAN's added resistivity is within 40% for nine. For three shallow dopants it's about two to four times smaller than theirs, which we haven't explained."}, "results": {"r²SCAN": {"mean_conductivity_at_300_K_W_per_m_K": {"pure": 2250, "1e17 per cm³": 2210, "1e18 per cm³": 2020, "1e19 per cm³": 1260, "1e20 per cm³": 334, "1e21 per cm³": 62.0}, "defects_per_cm3_that_lower_it_by": {"a tenth": 9.9e+17, "half": 1.3e+19}, "with_1e20_defects_per_cm3": {"fall_at_300_K_percent": 85, "added_thermal_resistivity_at_300_K_m_K_per_kW": 2.6, "conductivity_at_300_K_with_part_of_the_scattering_W_per_m_K": {"the change of mass alone": 493, "the change of the bonds alone": 373}, "other_conductivities_W_per_m_K": {"at 200 K": {"pure": 4770, "with_defects": 330}, "at 400 K": {"pure": 1540, "with_defects": 345}, "at 600 K": {"pure": 964, "with_defects": 332}, "with boundaries that limit free paths to 20 nm, at 300 K": {"pure": 77.9, "with_defects": 58.4}, "with boundaries that limit free paths to 100 nm, at 300 K": {"pure": 314, "with_defects": 145}, "with boundaries that limit free paths to 1000 nm, at 300 K": {"pure": 1220, "with_defects": 247}}, "below_which_half_of_the_heat_is_carried_by_relaxation_times_at_300_K": {"frequency_THz": {"pure": 14}, "free_path_nm": {"pure": 500}}, "mean_scattering_rates_of_phonons_at_300_K_per_ns": {"4 THz": {"by_their_mass_alone": 19, "in_the_pure_crystal": 4.3}, "6 THz": {"by_their_mass_alone": 990, "in_the_pure_crystal": 8.7}, "8 THz": {"by_their_mass_alone": 320, "in_the_pure_crystal": 13}, "12 THz": {"by_their_mass_alone": 80, "in_the_pure_crystal": 19}, "16 THz": {"by_their_mass_alone": 55, "in_the_pure_crystal": 21}, "24 THz": {"by_their_mass_alone": 76}}}, "lowest_resonance": {"frequency_THz": 1.5}, "the_guest's_neighbours": [{"to": "2 C", "distance_Å": 1.94, "stretching_constant_eV_per_Å2": 31.1}, {"to": "2 C", "distance_Å": 2.02, "stretching_constant_eV_per_Å2": 27.1}], "C's_neighbours_in_the_pure_crystal": [{"to": "4 C", "distance_Å": 1.54, "stretching_constant_eV_per_Å2": 13.8}], "principal_stiffnesses_against_moving_that_atom_alone_eV_per_Å2": {"Er": [22.1, 39.5, 60.7], "C in the pure crystal": [46.2, 46.2, 46.2]}}, "HSE06": {"no_result": "Its force constants in HSE06, in the small supercell, leave one distortion unstable, but relaxing along that gained under 1 meV. So either its well is too flat for these force constants to resolve, or the single k-point has softened it, and no harmonic scattering rates can be given."}, "PBEsol": {"no_result": "Relaxed in PBEsol with one k-point, it left r²SCAN's structure, so it was relaxed again with 4 symmetric ones. Its force constants, which have one k-point, then leave a distortion unstable, along which it gains under 1 meV with the symmetric ones. So that is probably the single k-point's doing, and no harmonic scattering rates can be given."}}, "structure": {"host": {"cell_in_Å": {"r²SCAN": {"a": 3.561}, "HSE06": {"a": 3.543}, "PBEsol": {"a": 3.555}}, "sites_in_r²SCAN": [["C", "8a", 0.125, 0.125, 0.125]], "origin_choice": 2, "starting_structure": "a measured one from the Crystallography Open Database"}, "the_guest's_place_in_r²SCAN_as_fractions_of_the_cell": [0.048, 0.121, 0.121], "nearby_atoms_in_r²SCAN_in_Å_from_the_guest_with_x_along_a_and_y_in_the_plane_of_a_and_b": [["Er", 0.0, 0.0, 0.0], ["C", -0.89, -1.22, -1.22], ["C", -0.87, 1.23, 1.23], ["C", 1.37, -1.03, 1.07], ["C", 1.37, 1.07, -1.03], ["C", -1.56, -1.84, -0.03], ["C", -1.56, -0.04, -1.84], ["C", -1.55, 0.06, 1.86], ["C", -1.55, 1.86, 0.06], ["C", 0.31, 1.82, -1.79], ["C", 0.31, -1.79, 1.82], ["C", 0.26, -1.85, -1.85], ["C", 0.26, 1.88, 1.88], ["C", -2.41, -0.87, 0.89], ["C", -2.41, 0.89, -0.86], ["C", 2.09, 0.03, -1.8]]}, "notes": {"on all the methods": ["These values are for this defect alone, spread at random, with no clusters or precipitates. The higher concentrations may be far more than the crystal can dissolve.", "Scattering by the defect's spin, or by its hopping between equivalent distortions, is left out.", "The 4f electrons of Er are held in the core, as many as Er³⁺ has.", "Spin–orbit coupling is left out.", "In r²SCAN, the added resistivity at 1e20 per cm³ changes by 0.69% without the finest mesh of wavevectors, by relaxation times, and by 1.8% if the second neighbours' own force constants come from the strain alone.", "In the small supercell, one k-point leaves a force of up to 1.08 eV/Å in r²SCAN on the structure that was relaxed with several. So the defect feels its periodic images strongly there, and the other methods' differences from r²SCAN are less sure.", "The pure crystal's own force constants and scattering rates were calculated once beforehand, in 65 core-hours, which the runs below leave out."], "on r²SCAN": ["One distortion of the atoms around the defect is nearly unstable, with 3.4% of its stiffness in the pure crystal. Small errors in the force constants then matter much, so these values are rough."]}, "run_times": ["r²SCAN relaxation in VASP, 3 runs (64 to 216 atoms): 401 to 2,660 s each on 32 vCPUs (AMD EPYC).", "r²SCAN relaxation in VASP (64 atoms): 57 s on 16 vCPUs (AMD EPYC).", "r²SCAN force constants in VASP (64 atoms): 2,244 s on 16 vCPUs (AMD EPYC).", "the change in the force constants, and the supercell's stability, 7 runs: 1 to 3 s each on 4 vCPUs (AMD EPYC, Intel Xeon).", "r²SCAN force constants in VASP, 8 runs (216 atoms): 876 to 1,325 s each on 32 vCPUs (AMD EPYC, Intel Xeon).", "the T-matrix, and the Boltzmann equation in phono3py: 437 s on 16 vCPUs (AMD EPYC).", "the scattering's phase shifts, for any resonances: 99 s on 16 vCPUs (AMD EPYC).", "HSE06 relaxation in VASP, 7 runs (64 atoms): 1,088 to 2,911 s each on 16 vCPUs (AMD EPYC, Intel Xeon).", "HSE06 single point, with the orbitals' phases, in VASP (64 atoms): 1,130 s on 16 vCPUs (Intel Xeon).", "HSE06 force constants in VASP, 3 runs (64 atoms): 5,896 to 35,347 s each on 16 vCPUs (AMD EPYC, Intel Xeon).", "PBEsol relaxation in VASP, 6 runs (64 atoms): 26 to 1,130 s each on 16 vCPUs (AMD EPYC, Intel Xeon).", "PBEsol force constants in VASP, 3 runs (64 atoms): 525 to 938 s each on 16 vCPUs (AMD EPYC, Intel Xeon).", "PBEsol relaxation in VASP, 3 runs (64 atoms): 195 to 420 s each on 32 vCPUs (AMD EPYC)."]}